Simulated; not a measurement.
{"material": "amorphous SiO₂/largely crystalline HfO₂ with an oxide layer of 75% Yb and 25% Mg", "family": "dipole layers between amorphous silica and largely crystalline hafnia", "design": {"dopant": "Mg", "codopant": "Yb", "share": 75}, "added_cations_1e14_per_cm2": {"Mg": 1.81, "Yb": 5.44}, "method": "Learned potentials made this structure. NEP89 quenched the two films, and PET-MAD relaxed them, and then, with every mass set to 25 u, melted the middle of the stack at 5000 K, held it at 3200 K for 4.5 ps, cooled it to 1400 K in 9 ps and then to 100 K, and relaxed it. r²SCAN in VASP at 420 eV (PAW, Γ point, dipole correction) then relaxed it for up to 12 steps, towards 0.12 eV/Å. Atoms tagged 0 stayed where the potentials put them, and those tagged 2 moved as one body. A threshold shift is the vacuum step of a blank, which is the same stack with a layer of HfO₂, less this stack's. The learned potential is poor for open 4f shells, so it melted Lu in place of Yb, and only the DFT relaxation tells the two apart. There Yb is trivalent, with its 4f electrons held in the core, so their levels are left out of the gap. Our DFT code has no PAW file of Eu, Gd or Yb with 4f in the core, so VASP calculated these cells. The undoped ones are our DFT code's.", "check_against_measurements": "This method missed its check: for six elements, differences between mean shifts were 0.32 V off, where 0.25 was allowed and predicting no change gives 0.44. That supports a large change's direction, and not its size. The other quantities are unchecked. No measured shift was compared for Yb.", "limits": "There is no silicon channel, gate metal or fixed charge, and the layer was put at the interface by hand. The potentials have no explicit long-range electrostatics. PET-MAD's energies favour large dipoles more than r²SCAN's do, so it probably exaggerates differences between layers. The slab's free faces can set its gap. The melt's height is fixed by an assumed volume for each oxide, which the added thickness mostly repeats.", "note": "This is one small glass. Its step scatters from glass to glass by 0.6 to 1.2 V, depending on the layer, so only the mean of many is a prediction. A state's shares are of its weight inside VASP's PAW spheres, and another division would give other shares.", "zero_of_the_shifts": "The blank only adds HfO₂ to HfO₂, which should shift nothing, yet its vacuum step lies 0.26 ± 0.05 V from that of the stack with no layer, for an unknown cause. So the zero of these shifts is unsure by about that much, and those from the blank were mostly more negative than the measured ones.", "threshold_shift_of_all_cells_V": {"mean": -0.277, "standard_error": 0.067, "cells": 126, "mean_from_the_stack_with_no_layer": -0.003}, "r2SCAN": {"vacuum_step_hafnia_less_silica_eV": -0.247, "slab_gap_eV": 3.969, "highest_filled_state_shares": {"Si": 0.0, "O": 0.88, "Hf": 0.03, "Yb": 0.09, "Mg": 0.0}, "lowest_empty_state_shares": {"Si": 0.23, "O": 0.5, "Hf": 0.05, "Yb": 0.15, "Mg": 0.07}, "threshold_shift_V": -1.279, "largest_force_left_eV_per_angstrom": 0.357, "dopants": {"Mg": {"effective_coordination_number": 3.74, "oxygen_bond_angstrom": 1.97, "share_of_its_oxygens_on_Si": 0.86, "share_of_its_oxygens_on_Hf": 0.14}, "Yb": {"effective_coordination_number": 5.54, "oxygen_bond_angstrom": 2.208, "share_of_its_oxygens_on_Si": 0.35, "share_of_its_oxygens_on_Hf": 0.65}}, "Si_O_Si_bridges": 43, "oxygens_on_one_Si": 10, "O_O_bonds": 0}, "structure_from_the_learned_potentials": {"cell_angstrom": [10.5, 10.5, 29.0], "elements": "Si Si O O Si O Si O Si Si O O O O O O Si O O Si O O Si O O O O O Si O O O O Si O O Si Si O O Si O Si Si O O Si Si O O O O O O Si O O O O O O O Si O O Si O Si Si O O Si O O O Hf Hf O Hf Hf O Hf Hf O O O O O O Hf O O O O O O O O O Hf Hf O O O Hf Hf O O O Hf O O O O Hf O Hf O O Hf Hf O Hf Hf Hf Hf O O O O O Hf O Hf O O O O O Hf O O O Hf O Yb Yb O O Yb Yb O Mg O O O O O O Yb O Mg Yb", "tags": "1010111100011110001000011011000000011001111000111010100111000110000100011122122211121221221112212221211211121222212111221211212111222211212111221111111111111111111", "positions_angstrom": [[0.696, 3.191, 11.877], [3.743, 7.962, 6.302], [10.347, 0.606, 14.229], [6.683, 7.696, 8.197], [9.479, 1.984, 14.062], [1.249, 7.746, 9.682], [5.939, 9.55, 12.333], [2.73, 5.649, 9.462], [7.82, 4.75, 7.355], [2.595, 2.684, 7.632], [5.491, 1.182, 6.468], [9.498, 8.08, 13.847], [6.595, 4.536, 11.97], [2.973, 0.804, 13.185], [4.834, 8.549, 12.881], [7.615, 5.301, 8.874], [2.109, 6.927, 8.612], [10.08, 1.79, 8.468], [6.239, 6.701, 10.661], [6.416, 6.373, 9.082], [4.412, 10.348, 8.43], [3.906, 3.559, 7.951], [4.159, 0.345, 6.894], [7.486, 8.965, 12.443], [8.534, 6.573, 11.933], [9.396, 4.462, 7.192], [4.736, 2.84, 12.724], [4.08, 1.3, 10.701], [6.806, 7.455, 6.585], [1.114, 6.364, 7.48], [6.284, 1.548, 8.965], [2.072, 2.208, 9.068], [2.573, 7.153, 5.45], [4.028, 4.717, 9.072], [5.128, 5.672, 8.419], [0.244, 1.9, 10.984], [10.455, 8.755, 9.578], [6.64, 1.864, 7.4], [7.368, 5.939, 6.33], [2.354, 3.013, 11.964], [8.88, 8.144, 12.332], [0.598, 4.674, 11.354], [6.78, 1.225, 14.313], [9.496, 8.738, 6.657], [3.752, 9.564, 6.002], [1.523, 3.654, 6.958], [3.557, 1.847, 12.154], [0.704, 1.368, 9.529], [4.438, 4.085, 10.467], [0.493, 5.216, 5.262], [9.703, 8.686, 11.01], [6.892, 3.44, 7.122], [10.479, 3.076, 13.355], [9.544, 8.254, 8.218], [1.056, 6.641, 5.888], [5.834, 9.957, 10.716], [9.284, 2.417, 15.624], [0.67, 10.234, 9.465], [3.296, 7.754, 7.866], [2.926, 1.389, 6.741], [8.011, 1.134, 7.002], [5.882, 0.434, 13.204], [5.012, 4.241, 12.002], [10.473, 7.84, 5.705], [5.292, 7.533, 5.97], [9.605, 1.288, 6.974], [10.063, 10.273, 6.592], [5.172, 0.546, 9.733], [0.107, 3.94, 6.254], [7.954, 8.522, 6.115], [10.096, 2.412, 5.866], [6.995, 6.122, 12.027], [3.329, 2.378, 19.643], [1.384, 5.874, 15.84], [1.982, 4.048, 21.921], [8.702, 0.547, 23.303], [7.199, 2.25, 18.58], [4.7, 7.553, 21.727], [3.455, 0.549, 23.312], [6.116, 2.299, 22.202], [6.662, 5.606, 16.331], [1.92, 9.368, 18.161], [1.895, 2.313, 18.077], [9.952, 4.051, 21.716], [0.632, 2.305, 19.989], [9.951, 0.55, 21.72], [4.751, 2.302, 23.679], [5.892, 9.319, 20.043], [4.701, 0.553, 21.724], [0.868, 5.799, 22.202], [4.1, 5.929, 15.57], [3.367, 7.89, 17.699], [0.595, 3.977, 18.013], [9.95, 7.55, 21.717], [1.981, 7.551, 21.922], [6.17, 7.571, 18.172], [9.999, 2.302, 23.677], [7.559, 9.3, 23.726], [7.558, 5.795, 23.731], [7.18, 9.364, 18.312], [6.116, 9.299, 22.204], [1.251, 9.462, 16.065], [0.508, 0.603, 17.999], [2.308, 2.299, 23.738], [10.068, 7.515, 19.62], [9.805, 0.57, 19.63], [3.363, 9.32, 19.746], [2.309, 9.3, 23.737], [0.705, 9.366, 20.005], [3.453, 7.549, 23.314], [7.23, 0.549, 21.911], [4.701, 4.057, 21.727], [1.981, 0.549, 21.924], [5.924, 0.554, 18.159], [0.868, 2.299, 22.206], [5.849, 2.292, 20.101], [7.055, 5.604, 18.277], [3.458, 5.875, 19.27], [10.0, 9.295, 23.677], [8.705, 7.546, 23.303], [9.852, 4.083, 19.585], [7.558, 2.297, 23.726], [4.44, 0.571, 19.548], [4.545, 7.644, 19.502], [0.867, 9.298, 22.205], [2.867, 5.983, 17.112], [7.231, 4.049, 21.912], [5.891, 5.694, 20.016], [8.611, 2.27, 19.99], [9.263, 5.92, 15.722], [7.228, 7.547, 21.919], [3.453, 4.049, 23.313], [10.0, 5.796, 23.674], [8.704, 4.046, 23.302], [0.55, 5.766, 20.146], [1.639, 2.408, 16.061], [4.75, 5.8, 23.688], [8.405, 0.654, 18.042], [2.308, 5.8, 23.733], [4.403, 4.093, 19.558], [8.701, 6.107, 19.272], [8.683, 9.159, 19.604], [4.752, 9.302, 23.683], [6.114, 5.797, 22.21], [8.36, 3.92, 18.106], [10.453, 4.176, 16.011], [0.136, 7.566, 15.768], [6.004, 2.374, 15.16], [0.643, 7.67, 17.94], [1.871, 0.676, 14.913], [7.681, 7.119, 15.217], [7.464, 0.15, 15.317], [4.563, 6.875, 13.781], [4.027, 5.418, 12.556], [5.843, 3.847, 18.092], [8.03, 1.87, 13.392], [3.095, 0.571, 17.869], [3.398, 3.989, 17.526], [8.482, 8.593, 16.749], [5.186, 4.074, 16.001], [6.494, 6.526, 13.519], [2.438, 5.091, 11.438], [9.365, 0.098, 16.179]]}, "structure_after_r2SCAN": {"cell_angstrom": [10.5, 10.5, 29.0], "elements": "Si Si O O Si O Si O Si Si O O O O O O Si O O Si O O Si O O O O O Si O O O O Si O O Si Si O O Si O Si Si O O Si Si O O O O O O Si O O O O O O O Si O O Si O Si Si O O Si O O O Hf Hf O Hf Hf O Hf Hf O O O O O O Hf O O O O O O O O O Hf Hf O O O Hf Hf O O O Hf O O O O Hf O Hf O O Hf Hf O Hf Hf Hf Hf O O O O O Hf O Hf O O O O O Hf O O O Hf O Yb Yb O O Yb Yb O Mg O O O O O O Yb O Mg Yb", "tags": "1010111100011110001000011011000000011001111000111010100111000110000100011122122211121221221112212221211211121222212111221211212111222211212111221111111111111111111", "positions_angstrom": [[0.758, 3.131, 11.85], [3.743, 7.962, 6.302], [10.906, 0.216, 13.766], [6.683, 7.696, 8.197], [9.87, 1.449, 13.813], [1.262, 7.746, 9.682], [5.92, 9.43, 12.312], [2.728, 5.643, 9.464], [7.82, 4.75, 7.355], [2.595, 2.684, 7.632], [5.491, 1.182, 6.468], [9.581, 7.953, 13.664], [6.64, 4.514, 11.924], [3.276, 0.616, 12.895], [4.774, 8.467, 12.854], [7.615, 5.301, 8.874], [2.109, 6.927, 8.612], [10.08, 1.79, 8.468], [6.216, 6.693, 10.642], [6.416, 6.373, 9.082], [4.412, 10.348, 8.43], [3.906, 3.559, 7.951], [4.159, 0.345, 6.894], [7.469, 8.84, 12.261], [8.593, 6.52, 11.723], [9.396, 4.462, 7.192], [4.782, 2.903, 12.807], [4.181, 1.477, 10.597], [6.806, 7.455, 6.585], [1.114, 6.364, 7.48], [6.284, 1.548, 8.965], [2.072, 2.208, 9.068], [2.573, 7.153, 5.45], [4.028, 4.717, 9.072], [5.128, 5.672, 8.419], [0.291, 1.851, 10.956], [10.485, 8.764, 9.535], [6.64, 1.864, 7.4], [7.368, 5.939, 6.33], [2.408, 2.977, 11.972], [8.895, 8.084, 12.19], [0.618, 4.633, 11.401], [7.21, 0.573, 14.37], [9.496, 8.738, 6.657], [3.752, 9.564, 6.002], [1.523, 3.654, 6.958], [3.654, 1.882, 12.075], [0.725, 1.344, 9.496], [4.481, 4.044, 10.434], [0.493, 5.216, 5.262], [9.728, 8.734, 10.946], [6.892, 3.44, 7.122], [10.498, 2.874, 13.282], [9.544, 8.254, 8.218], [1.056, 6.641, 5.888], [5.754, 9.966, 10.745], [9.682, 1.707, 15.399], [0.726, 10.22, 9.38], [3.296, 7.754, 7.866], [2.926, 1.389, 6.741], [8.011, 1.134, 7.002], [6.015, 0.202, 13.35], [5.047, 4.272, 11.945], [10.473, 7.84, 5.705], [5.292, 7.533, 5.97], [9.605, 1.288, 6.974], [10.063, 10.273, 6.592], [5.182, 0.558, 9.718], [0.107, 3.94, 6.254], [7.954, 8.522, 6.115], [10.096, 2.412, 5.866], [7.054, 6.105, 11.939], [3.787, 1.892, 18.952], [1.579, 5.29, 15.194], [2.445, 3.623, 21.151], [9.165, 0.122, 22.533], [7.586, 1.82, 17.65], [5.163, 7.128, 20.958], [3.918, 0.124, 22.543], [6.579, 1.874, 21.432], [6.882, 5.093, 15.58], [2.395, 8.856, 17.524], [2.298, 1.92, 17.467], [10.416, 3.626, 20.947], [1.078, 1.877, 19.268], [10.414, 0.125, 20.951], [5.214, 1.878, 22.909], [6.359, 8.78, 19.302], [5.164, 0.128, 20.955], [1.332, 5.374, 21.433], [4.263, 5.471, 15.226], [3.817, 7.394, 17.038], [1.088, 3.678, 17.402], [10.413, 7.126, 20.948], [2.444, 7.126, 21.153], [6.752, 7.184, 17.206], [10.462, 1.877, 22.907], [8.022, 8.875, 22.957], [8.021, 5.37, 22.962], [7.678, 8.991, 17.713], [6.579, 8.874, 21.435], [1.607, 8.883, 15.497], [0.929, 0.132, 17.3], [2.771, 1.875, 22.968], [10.426, 7.109, 18.861], [10.206, 0.206, 18.921], [3.86, 8.888, 19.01], [2.772, 8.875, 22.967], [1.166, 8.882, 19.24], [3.916, 7.125, 22.545], [7.694, 0.124, 21.141], [5.164, 3.632, 20.957], [2.444, 0.125, 21.155], [6.346, 0.083, 17.506], [1.331, 1.874, 21.436], [6.322, 1.878, 19.312], [7.525, 5.124, 17.464], [3.878, 5.431, 18.665], [10.463, 8.871, 22.907], [9.168, 7.121, 22.534], [10.234, 3.727, 18.881], [8.02, 1.872, 22.956], [4.881, 0.15, 18.831], [5.044, 7.167, 18.712], [1.33, 8.874, 21.436], [2.948, 5.47, 16.693], [7.694, 3.624, 21.142], [6.342, 5.368, 19.206], [9.048, 1.924, 19.114], [9.371, 5.617, 15.506], [7.69, 7.122, 21.149], [3.916, 3.624, 22.544], [10.463, 5.372, 22.904], [9.167, 3.622, 22.532], [0.963, 5.381, 19.425], [2.017, 2.041, 15.5], [5.214, 5.375, 22.919], [8.83, 0.18, 17.393], [2.771, 5.375, 22.964], [4.855, 3.641, 18.866], [9.107, 5.614, 18.645], [9.117, 8.818, 19.099], [5.216, 8.877, 22.913], [6.577, 5.372, 21.44], [8.84, 3.537, 17.247], [10.526, 3.761, 15.541], [0.436, 7.031, 15.26], [6.774, 1.785, 15.384], [1.273, 6.996, 17.323], [2.445, 0.201, 14.697], [7.826, 7.018, 15.073], [7.749, -0.768, 15.164], [4.663, 6.772, 13.773], [4.075, 5.475, 12.419], [6.261, 3.482, 17.418], [8.383, 1.113, 13.302], [3.472, 0.118, 17.046], [3.762, 3.512, 16.969], [9.295, 8.071, 16.551], [5.421, 3.635, 15.379], [6.589, 6.586, 13.393], [2.424, 5.149, 11.466], [9.981, -0.544, 15.676]]}, "run_times": ["melt and quench of 2 cells with the learned potential PET-MAD, 64 runs (163 atoms): 2,110 to 5,695 s each on 4 vCPUs (AMD EPYC, Intel Xeon).", "r²SCAN relaxation in VASP, 128 runs (163 atoms): 940 to 15,876 s each on 16 vCPUs (AMD EPYC, Intel Xeon).", "HSE06 single point in VASP, 4 runs (163 atoms): 1,570 to 2,206 s each on 16 vCPUs (AMD EPYC)."]}